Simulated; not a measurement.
{"fragment": "H2O", "formula": "H2O", "covered_by": "O*, 10 in the cell, or 9.1 a nm²", "face": "Ir(211)", "about": "Part of a network of reactions for the thermal atomic layer deposition of Ir on itself. The slab was cut from the crystal at rev-vdW-DF2's lattice (a = 3.859 Å), and is 8.5 Å thick, with its lowest 50% of atoms held. It has (111) terraces three atoms wide, between (100) steps. In rev-vdW-DF2's tests of this slab with Cl, CO and an adatom, a finer k-mesh than the energies' moved an energy of adsorption by up to 0.008 eV (0.4%), a wider cell (where the site was the same) by 0.009 eV (0.5%), and more held layers by 0.02 eV (1.2%), where the percentages are of those energies' mean size.", "method": "Plane-wave PAW DFT in our DFT code. rev-vdW-DF2 made the structures and vibrations, from starts that learned potentials proposed, and r²SCAN+rVV10, optB88-vdW and RPBE are single points on those structures. optB88-vdW is close kin to rev-vdW-DF2, so their agreement shows little. RPBE has no dispersion, so it binds large fragments too weakly, to the slab and to each other. A star marks what is adsorbed. Energies are electronic, with no zero-point energy unless they say so. PET-MAD ran with D3 dispersion. The slab is Ir72, with its lowest 36 atoms held, in a cell of 1.09 nm² by 22.5 Å, with a dipole correction. Its k-mesh is 2×2 shifted for structures and 3×3 shifted for energies, which are extrapolated from a Gaussian smearing of 0.2 eV. Each energy had a search for lower electronic states. rev-vdW-DF2's also tested for a magnet, and the other methods have spin only where it found one. In a bond or a structure the slab's atoms are marked (s) and the layer's (l), and z is from the slab's highest atom under the layer alone. Atoms count as bonded within 1.22 times the sum of their covalent radii plus 0.1 Å, and hollows of different stacking aren't told apart. Wavenumbers are with the slab held still, so by the reduced mass the stretch of a bond to one of its atoms is too low, by up to about half where that atom is much the lighter. The layer is held still too, so the stretch of a heavy atom's bond to one of its light atoms can be several times too low. The layer's copies are spectators, and whatever the equation names is added to them. Every structure has that same count, which stay whole on the slab but are arranged anew, and its energy is taken against the layer alone, as its own search arranged it, which needn't be the lowest way. What is added can squeeze the spectators into the rest of a small cell, which can cost more than on a wide face at this coverage. Only a metal atom that is added, bare or in a complex, may bond to spectators, and not if one of its ligands is their like. Any other bond to one counts as another species, and so as another step. Whether such a layer would form, or last at a process's temperature, isn't tested here.", "the_layer_alone_in_rev-vdW-DF2": {"copies_by_their_bonds": {"O to 2 Ir": 6, "O to 3 Ir": 4}}, "known_errors": ["Against 9 binding energies of H, O and small molecules on Ru, Rh and Ir, derived from measurements, the mean absolute error was 0.33 eV (29% of the mean size) in rev-vdW-DF2, 0.49 (43%) in r²SCAN+rVV10, 0.33 (29%) in optB88-vdW and 0.29 (25%) in RPBE. In rev-vdW-DF2, all of them were too strong. RPBE's error is mostly that of NH₃ and two alkanes, which it binds too weakly or not at all. In rev-vdW-DF2, 7 differences between them of over 0.2 eV (0.61 on average) were 25% off, and 100% had the right sign. So rev-vdW-DF2 missed our pass mark (0.2 eV and 25%, with differences under 50% off and 85% right in sign). Trends between faces are barely tested. No measured case had a halogen, a precursor or a large ligand, or was on Mo or a compound.", "That check is of clean faces. Among spectators only two values were checked, water's binding among O on Ru and CO's barrier to burning among O on Rh (with 0.44 of a layer, against the measured 0.5), and the mean absolute error was 0.18 eV (20% of the mean size) in rev-vdW-DF2, 0.33 (37%) in r²SCAN+rVV10, 0.18 (21%) in optB88-vdW and 0.27 (30%) in RPBE. These are too few for a pass.", "A lower arrangement may exist. A fragment that is no step's reactant has seldom had such a start.", "Of 161 random states and tops on covered faces, a search twice as long from another seed found one lower by over 0.1 eV for 29 (18%), by 1.12 eV at most, and only a higher one for 25. It found one for 1 of the 2 that had none.", "In 14 random cases with no spin in the narrower cells, VASP's r²SCAN+rVV10 gave the saddles' heights over their two ends within 0.008 eV of this program's on average (1.0% of their mean size), and 0.04 eV at worst."], "search": "The learned potential PET-MAD relaxed 68 starts, and then 32 changes to the lowest. Another learned potential relaxed the lowest again. DFT relaxed 5 of the proposed structures.", "reaction": "H2O(g) → H2O*", "its_energy_eV": {"covered": {"rev-vdW-DF2": -1.0, "r²SCAN+rVV10": -1.34, "optB88-vdW": -1.02, "RPBE": -0.3, "range": "1.04 eV, 114% of their mean size (0.34 eV without RPBE)", "signs": "agree"}, "clean": {"rev-vdW-DF2": -0.72, "r²SCAN+rVV10": -0.9, "optB88-vdW": -0.71, "RPBE": -0.29}}, "rise_from_the_clean_face_eV": {"rev-vdW-DF2": -0.27, "r²SCAN+rVV10": -0.44, "optB88-vdW": -0.31, "RPBE": -0.01, "range": "0.43 eV, 167% of their mean size (0.17 eV without RPBE)", "signs": "too near zero to tell"}, "in_rev-vdW-DF2": {"bonded": "O to 1 Ir", "bonded_on_the_clean_face": "O to 1 Ir", "bonds_to_the_slab_Å": {"O1–Ir(s)": [2.2]}, "own_bonds_Å": {"O1–H2": 0.98, "O1–H3": 1.02}, "bader_charge_e": 0.13, "bader_charges_e": {"O1": -1.08, "H2": 0.59, "H3": 0.62}, "work_function_eV": {"the_layer_alone": 6.91, "with_it": 6.52}, "wavenumbers_cm-1": "122 191 316 369 693 906 1573 2801 3627", "to_the_nearest_spectators_Å": ["H3–O(l) 1.68", "O1–O(l) 3.31", "H3–O(l) 3.42"], "structure_Å": "O1 0.00 0.00 1.19; H2 -0.35 0.71 1.77; H3 -0.67 -0.77 1.23; Ir(s) 0.45 0.70 -0.85; O(l) -1.71 -2.08 1.19; O(l) 1.95 2.67 1.37; O(l) -4.07 -0.48 1.10"}, "run_times": ["a search for a fragment's layers with the learned potential PET-MAD (94 atoms): 4,144 s on 16 vCPUs (AMD EPYC).", "anneals by molecular dynamics, and relaxations with a learned potential, and not DFT (82 atoms): 104 s on one shared H100.", "relaxations with a learned potential, and not DFT, 2 runs (82 to 85 atoms): 1 s each on one shared H100.", "rev-vdW-DF2 relaxation of a slab in our DFT code, 10 runs (82 to 85 atoms): 72 to 231 s each on 16 vCPUs (AMD EPYC, Intel Xeon).", "rev-vdW-DF2 single point on a slab in our DFT code, with a search for lower electronic states, 4 runs (82 to 85 atoms): 42 to 608 s each on 16 vCPUs (AMD EPYC, Intel Xeon).", "a search for a fragment's poses with the learned potential PET-MAD (75 atoms): 208 s on 16 vCPUs (AMD EPYC).", "a search for a fragment's poses among spectators with the learned potential PET-MAD (85 atoms): 390 s on 16 vCPUs (Intel Xeon).", "r²SCAN+rVV10 single point on a slab in our DFT code, with a search for lower electronic states, 2 runs (82 to 85 atoms): 260 to 332 s each on 16 vCPUs (AMD EPYC, Intel Xeon).", "optB88-vdW single point on a slab in our DFT code, with a search for lower electronic states, 2 runs (82 to 85 atoms): 46 to 74 s each on 16 vCPUs (AMD EPYC).", "RPBE single point on a slab in our DFT code, with a search for lower electronic states, 2 runs (82 to 85 atoms): 50 to 166 s each on 16 vCPUs (AMD EPYC, Intel Xeon).", "rev-vdW-DF2 force constants of an adsorbate by finite differences in our DFT code (85 atoms): 349 s on 16 vCPUs (AMD EPYC)."]}